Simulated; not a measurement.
{"material": "amorphous Ta₀.₉Sc₀.₁O₂.₄ on monolayer WS₂", "family": "amorphous insulators on monolayer channels", "design": {"channel": "WS2", "host": "Ta", "guest": "Sc", "share": 0.1, "nitrogen": 0}, "what": "one periodic stack of amorphous Ta₀.₉Sc₀.₁O₂.₄ and monolayer WS₂, with two interfaces", "formula": "Sc3Ta29W12H8O81S24", "method": "A stack is periodic, with one perfect trigonal prismatic sheet of 12 formula units between the two faces of a film of the insulator. The film was melted and quenched alone by the learned potential PET-MAD, with every mass set to 25 u, and four hydrogens on each face, which extra anions balance (two H₂O in an oxide). Restraints kept it within 21 Å, the anions apart, and each hydrogen on an anion near its face. That potential, with D3's dispersion, laid the sheet on the film and set the stack's height. Then r²SCAN+rVV10 relaxed its atoms for up to about eight steps at Γ, and r²SCAN at one other k-point lined up the sheet and the film's middle by the potentials at their atoms. The insulator's edges are medians over 6 cells of the glass alone, which PET-MAD quenched and r²SCAN relaxed. They are from PBE0 with 1/ε∞ of exact exchange, in one snapshot of PET-MAD's zero-point and 300 K vibrations. The sheet is cut from the 2H crystal, as r²SCAN+rVV10 relaxes that. Its edges are the free sheet's in HSE06, each moved as spin–orbit coupling moves r²SCAN's. The code is our DFT code, but for the crystal, the spin–orbit shifts and the glass's ε∞, which are VASP's.", "check_against_measurements": {"summary": "This method failed its check, against 20 barriers for holes by photoemission on MoS₂ and WS₂ of one or more layers. A change of insulator was 1.31 eV off (root mean square), where 0.5 was allowed and predicting no change gives 1.28. The values were 1.0 eV off, and the worst, one each of TiO₂ and ZnO, 2.5 eV. Three changes of channel on silica were 0.95 eV off, against 0.57. Six conduction edges by internal photoemission were from 0.4 eV too low to 1.4 eV too high. These figures are from before hydrogen was tethered to the anions in the melt. The channel's gap, which the barrier for electrons subtracts, is unchecked, as are the density, the permittivity and the bonds.", "properties": {}}, "caveats": ["The barriers rest on the dipoles of the film's faces, which the potential and the assumed amount of hydrogen set, and the standard errors leave that out. The potential feels no long-range field, and nothing keeps a film unpolarised. So a stack's barriers are for the film's middle, between faces whose own can differ by 2 eV. An insulator that is grown on a sheet may meet it quite differently, and its screening of the sheet's gap isn't included.", "A stack has a gap if r²SCAN gives it over 0.3 eV at its one k-point. The others are averaged in, and the mean is unsound if they are the majority.", "By our own rule, a cell is partly crystallised if its cations' strongest Bragg peak is over half a perfect crystal's. Glassy ones have 0.15 to 0.4 of it, and some lie between.", "The hybrid's gaps of these glasses can miss those of real films by about 2 eV either way. Silica's is 9.9 eV against a measured 8.9 (Afanas'ev and Stesmans, 2000).", "The quick quench leaves defects in some films, such as molecules of water, or silicon with under four anions."], "this_stack": {"electron_barrier_ev": 0.935, "hole_barrier_ev": 2.549, "r2scan_gap_at_one_k_point_ev": 2.483}, "mean_of_all_stacks": {"electron_barrier_ev": 0.782, "hole_barrier_ev": 2.702, "percent_with_a_gap": 100.0}, "partly_crystallised": false, "strongest_bragg_peak_of_the_cations": 0.245, "closest_pair_across_without_hydrogen": {"atoms": "S–O", "angstrom": 2.99}, "hydrogens_on_no_anion": 0, "oxygens_with_two_or_more_hydrogens": 1, "quench_ps": 14.1, "structure_from_learned_potential": {"lattice_angstrom": [[10.97, 0.0, 0.0], [-5.485, 9.5, 0.0], [0.0, 0.0, 26.23]], "sites_fractional": [["W", 0.1857, 0.6709, 0.0539], ["S", 0.8529, 0.3373, 0.9947], ["S", 0.8532, 0.3388, 0.1141], ["W", 0.3537, 0.0053, 0.0539], ["S", 0.02, 0.6719, 0.9943], ["S", 0.0191, 0.6712, 0.1132], ["W", 0.1866, 0.1714, 0.0542], ["S", 0.8542, 0.839, 0.9943], ["S", 0.8526, 0.8379, 0.1134], ["W", 0.3531, 0.5048, 0.0539], ["S", 0.0205, 0.1717, 0.9949], ["S", 0.0198, 0.171, 0.1138], ["W", 0.5207, 0.838, 0.0535], ["S", 0.186, 0.5044, 0.9946], ["S", 0.1869, 0.5057, 0.1135], ["W", 0.5199, 0.3374, 0.054], ["S", 0.1865, 0.005, 0.9949], ["S", 0.1864, 0.0046, 0.1136], ["W", 0.6863, 0.6717, 0.0535], ["S", 0.3529, 0.3374, 0.9947], ["S", 0.3536, 0.3385, 0.1135], ["W", 0.8531, 0.0048, 0.0541], ["S", 0.519, 0.6705, 0.9939], ["S", 0.5201, 0.6716, 0.1126], ["W", 0.6871, 0.1713, 0.0547], ["S", 0.353, 0.8381, 0.9945], ["S", 0.354, 0.8383, 0.1125], ["W", 0.853, 0.5042, 0.0539], ["S", 0.5213, 0.1711, 0.9952], ["S", 0.5194, 0.1715, 0.114], ["W", 0.0195, 0.8377, 0.0541], ["S", 0.6859, 0.5036, 0.9942], ["S", 0.6861, 0.5055, 0.1128], ["W", 0.0193, 0.3379, 0.0544], ["S", 0.6873, 0.0056, 0.9943], ["S", 0.6864, 0.0037, 0.1137], ["O", 0.0501, 0.3768, 0.4421], ["Sc", 0.4328, 0.0768, 0.8471], ["O", 0.8011, 0.3024, 0.6236], ["O", 0.2806, 0.0318, 0.6428], ["O", 0.6262, 0.2162, 0.2718], ["O", 0.4207, 0.4415, 0.7529], ["O", 0.3724, 0.6841, 0.5985], ["O", 0.7387, 0.3339, 0.7232], ["O", 0.611, 0.2177, 0.428], ["O", 0.216, 0.1626, 0.7194], ["O", 0.6224, 0.5366, 0.4239], ["Ta", 0.6246, 0.2259, 0.3431], ["O", 0.7496, 0.083, 0.4703], ["Ta", 0.4278, 0.132, 0.4546], ["O", 0.3635, 0.2429, 0.5726], ["O", 0.8369, 0.1024, 0.5838], ["O", 0.7665, 0.8155, 0.5816], ["Ta", 0.0407, 0.9096, 0.5067], ["Ta", 0.2741, 0.3476, 0.585], ["O", 0.6579, 0.5742, 0.6978], ["O", 0.5913, 0.5961, 0.319], ["O", 0.8384, 0.0541, 0.7674], ["O", 0.1053, 0.1877, 0.5932], ["Ta", 0.4566, 0.7924, 0.8063], ["O", 0.73, 0.7845, 0.7531], ["Ta", 0.6638, 0.884, 0.4693], ["O", 0.2354, 0.5785, 0.2673], ["O", 0.2632, 0.6502, 0.4957], ["O", 0.242, 0.6402, 0.3936], ["O", 0.2364, 0.8139, 0.3246], ["O", 0.5129, 0.5443, 0.5918], ["O", 0.5295, 0.0827, 0.607], ["O", 0.138, 0.4458, 0.5882], ["O", 0.4718, 0.0983, 0.7131], ["O", 0.0336, 0.8458, 0.435], ["O", 0.8799, 0.7124, 0.5084], ["O", 0.2023, 0.8036, 0.214], ["O", 0.7115, 0.0817, 0.6871], ["O", 0.0484, 0.5504, 0.6717], ["Ta", 0.6324, 0.5022, 0.6327], ["O", 0.2639, 0.8483, 0.5667], ["O", 0.9394, 0.0983, 0.8766], ["O", 0.514, 0.8392, 0.4272], ["O", 0.3121, 0.3954, 0.6554], ["O", 0.4593, 0.7549, 0.3279], ["O", 0.5225, 0.0209, 0.3467], ["O", 0.2977, 0.0288, 0.7905], ["O", 0.6793, 0.4582, 0.236], ["O", 0.3831, 0.1676, 0.9001], ["Ta", 0.1349, 0.637, 0.7397], ["O", 0.8914, 0.9693, 0.6671], ["O", 0.0548, 0.9194, 0.5795], ["O", 0.2439, 0.0324, 0.5056], ["Ta", 0.2148, 0.6608, 0.5616], ["Ta", 0.9465, 0.1853, 0.8135], ["O", 0.3357, 0.953, 0.4212], ["O", 0.863, 0.6915, 0.3547], ["O", 0.613, 0.2468, 0.8214], ["Sc", 0.8312, 0.295, 0.4394], ["O", 0.7092, 0.5253, 0.8015], ["O", 0.9702, 0.5552, 0.7753], ["Ta", 0.8513, 0.6943, 0.424], ["O", 0.5143, 0.9389, 0.8507], ["Ta", 0.4894, 0.4222, 0.366], ["Ta", 0.232, 0.5175, 0.4425], ["O", 0.436, 0.2293, 0.3662], ["Ta", 0.1518, 0.6911, 0.2719], ["O", 0.3126, 0.4343, 0.5159], ["Ta", 0.3445, 0.0519, 0.5768], ["O", 0.8051, 0.2779, 0.3633], ["Ta", 0.7738, 0.607, 0.2873], ["O", 0.5933, 0.9025, 0.5393], ["O", 0.7692, 0.8188, 0.4337], ["O", 0.79, 0.7422, 0.247], ["O", 0.04, 0.2907, 0.6871], ["O", 0.5186, 0.6602, 0.8187], ["O", 0.4974, 0.1101, 0.5176], ["O", 0.959, 0.6066, 0.2761], ["Sc", 0.693, 0.1293, 0.5475], ["O", 0.1275, 0.2805, 0.7902], ["Ta", 0.4218, 0.6002, 0.2907], ["O", 0.1767, 0.8204, 0.7172], ["Ta", 0.8337, 0.5174, 0.5264], ["Ta", 0.9289, 0.0004, 0.5952], ["O", 0.539, 0.8667, 0.7458], ["O", 0.8607, 0.5253, 0.4497], ["O", 0.3432, 0.4161, 0.3219], ["Ta", 0.5001, 0.4833, 0.4854], ["O", 0.2257, 0.5259, 0.7338], ["Ta", 0.2362, 0.3511, 0.7232], ["O", 0.2433, 0.8881, 0.8856], ["Ta", 0.9943, 0.3815, 0.6391], ["Ta", 0.6286, 0.1865, 0.6684], ["O", 0.5584, 0.3177, 0.6465], ["Ta", 0.7689, 0.3851, 0.7898], ["Ta", 0.6059, 0.5931, 0.7684], ["O", 0.0162, 0.5817, 0.5559], ["O", 0.2621, 0.7223, 0.7991], ["O", 0.6062, 0.8048, 0.6538], ["O", 0.9457, 0.005, 0.5107], ["Ta", 0.3876, 0.8517, 0.3754], ["O", 0.4017, 0.2884, 0.4599], ["O", 0.8844, 0.3133, 0.8211], ["O", 0.3792, 0.4853, 0.4186], ["O", 0.7968, 0.555, 0.5993], ["Ta", 0.7278, 0.9218, 0.7072], ["O", 0.629, 0.4534, 0.5214], ["O", 0.7998, 0.3292, 0.5169], ["O", 0.5154, 0.6533, 0.2279], ["O", 0.6591, 0.4229, 0.337], ["O", 0.5653, 0.6819, 0.5045], ["Ta", 0.5697, 0.7494, 0.5835], ["Ta", 0.2763, 0.026, 0.7203], ["H", 0.6446, 0.2985, 0.2509], ["H", 0.6198, 0.6968, 0.227], ["H", 0.6797, 0.486, 0.201], ["H", 0.2752, 0.8326, 0.1882], ["H", 0.4229, 0.2675, 0.903], ["H", 0.1863, 0.8202, 0.86], ["H", 0.1901, 0.9292, 0.8992], ["H", 0.8598, 0.0371, 0.8975]]}, "structure_after_r2scan": {"lattice_angstrom": [[10.97, 0.0, 0.0], [-5.485, 9.5, 0.0], [0.0, 0.0, 26.23]], "sites_fractional": [["W", 0.2124, 0.6776, 0.0507], ["S", 0.8797, 0.344, 0.9908], ["S", 0.8793, 0.3445, 0.1107], ["W", 0.3795, 0.0114, 0.0506], ["S", 0.0458, 0.6776, 0.9908], ["S", 0.0449, 0.6764, 0.1103], ["W", 0.2129, 0.1776, 0.051], ["S", 0.8801, 0.8449, 0.9908], ["S", 0.8791, 0.8442, 0.1107], ["W", 0.3798, 0.5115, 0.0508], ["S", 0.0471, 0.1784, 0.9912], ["S", 0.0463, 0.1778, 0.1108], ["W", 0.5467, 0.8445, 0.0505], ["S", 0.2128, 0.511, 0.991], ["S", 0.2132, 0.5116, 0.1107], ["W", 0.5459, 0.3439, 0.0506], ["S", 0.2118, 0.0105, 0.9915], ["S", 0.2128, 0.0107, 0.1109], ["W", 0.7128, 0.6781, 0.0504], ["S", 0.3791, 0.3445, 0.9911], ["S", 0.38, 0.3448, 0.1107], ["W", 0.88, 0.0113, 0.0509], ["S", 0.546, 0.6777, 0.9906], ["S", 0.5468, 0.6782, 0.1103], ["W", 0.713, 0.1778, 0.0509], ["S", 0.3796, 0.8446, 0.9908], ["S", 0.38, 0.8446, 0.1102], ["W", 0.8793, 0.5106, 0.0505], ["S", 0.5467, 0.1775, 0.9909], ["S", 0.5462, 0.1778, 0.1106], ["W", 0.0458, 0.844, 0.051], ["S", 0.7126, 0.5108, 0.9907], ["S", 0.7126, 0.5114, 0.1102], ["W", 0.0464, 0.3446, 0.051], ["S", 0.7136, 0.0114, 0.9908], ["S", 0.713, 0.0109, 0.1106], ["O", 0.0465, 0.3837, 0.4433], ["Sc", 0.4138, 0.0638, 0.8452], ["O", 0.7803, 0.2993, 0.6283], ["O", 0.2786, 0.0365, 0.6383], ["O", 0.6372, 0.2262, 0.2734], ["O", 0.403, 0.4182, 0.7559], ["O", 0.3667, 0.7196, 0.6039], ["O", 0.7251, 0.2906, 0.7317], ["O", 0.615, 0.229, 0.4296], ["O", 0.2028, 0.1463, 0.7142], ["O", 0.6239, 0.5591, 0.4252], ["Ta", 0.6281, 0.2269, 0.3444], ["O", 0.7583, 0.1043, 0.4765], ["Ta", 0.4288, 0.1476, 0.4511], ["O", 0.4055, 0.2849, 0.5803], ["O", 0.8797, 0.1611, 0.587], ["O", 0.7583, 0.8548, 0.5741], ["Ta", 0.0513, 0.9252, 0.5087], ["Ta", 0.2711, 0.3658, 0.5832], ["O", 0.609, 0.555, 0.6933], ["O", 0.5771, 0.588, 0.3249], ["O", 0.8233, 0.0444, 0.7655], ["O", 0.1268, 0.1891, 0.5888], ["Ta", 0.4434, 0.7786, 0.8023], ["O", 0.7294, 0.7678, 0.7507], ["Ta", 0.6671, 0.9046, 0.4733], ["O", 0.2146, 0.5606, 0.2812], ["O", 0.2465, 0.6452, 0.505], ["O", 0.2383, 0.6612, 0.4045], ["O", 0.2354, 0.815, 0.3263], ["O", 0.4894, 0.5517, 0.5837], ["O", 0.5273, 0.0918, 0.6051], ["O", 0.1437, 0.4492, 0.5881], ["O", 0.4504, 0.0427, 0.7093], ["O", 0.0335, 0.8526, 0.44], ["O", 0.8811, 0.7226, 0.5148], ["O", 0.1956, 0.7755, 0.2151], ["O", 0.7005, 0.0581, 0.6795], ["O", 0.0332, 0.5224, 0.669], ["Ta", 0.5574, 0.4495, 0.6337], ["O", 0.2486, 0.8681, 0.5576], ["O", 0.9378, 0.0691, 0.8721], ["O", 0.5231, 0.8631, 0.4294], ["O", 0.3307, 0.3996, 0.655], ["O", 0.4475, 0.7452, 0.335], ["O", 0.5245, 0.0225, 0.3473], ["O", 0.2892, 0.0241, 0.7853], ["O", 0.6696, 0.4603, 0.241], ["O", 0.3578, 0.1558, 0.8954], ["Ta", 0.1162, 0.6137, 0.7343], ["O", 0.8883, 0.9655, 0.6646], ["O", 0.038, 0.918, 0.5824], ["O", 0.2521, 0.0742, 0.5074], ["Ta", 0.2019, 0.6821, 0.5675], ["Ta", 0.9355, 0.1672, 0.8136], ["O", 0.3369, 0.9643, 0.4234], ["O", 0.8565, 0.6982, 0.3597], ["O", 0.6029, 0.2372, 0.8283], ["Sc", 0.8316, 0.3131, 0.4428], ["O", 0.6979, 0.5081, 0.7973], ["O", 0.9583, 0.5338, 0.7737], ["Ta", 0.845, 0.7014, 0.4287], ["O", 0.4941, 0.9237, 0.8467], ["Ta", 0.4779, 0.4085, 0.3729], ["Ta", 0.2264, 0.5249, 0.448], ["O", 0.432, 0.2127, 0.368], ["Ta", 0.1398, 0.681, 0.2774], ["O", 0.3014, 0.4294, 0.5113], ["Ta", 0.3573, 0.0786, 0.5744], ["O", 0.8074, 0.2811, 0.3668], ["Ta", 0.7621, 0.6086, 0.2932], ["O", 0.5849, 0.92, 0.5414], ["O", 0.7733, 0.8343, 0.4411], ["O", 0.7723, 0.7419, 0.2538], ["O", 0.0391, 0.2759, 0.6801], ["O", 0.5079, 0.6481, 0.8154], ["O", 0.5027, 0.1298, 0.5155], ["O", 0.9482, 0.6094, 0.2815], ["Sc", 0.6964, 0.1479, 0.5505], ["O", 0.1129, 0.2614, 0.7868], ["Ta", 0.4047, 0.585, 0.2993], ["O", 0.1548, 0.8014, 0.7121], ["Ta", 0.8205, 0.5281, 0.5334], ["Ta", 0.9316, 0.0113, 0.5942], ["O", 0.5361, 0.8511, 0.743], ["O", 0.8544, 0.535, 0.4546], ["O", 0.3329, 0.3969, 0.329], ["Ta", 0.5001, 0.5077, 0.4847], ["O", 0.2107, 0.505, 0.7314], ["Ta", 0.2266, 0.3327, 0.7227], ["O", 0.2166, 0.8773, 0.8799], ["Ta", 0.9757, 0.3501, 0.6318], ["Ta", 0.6172, 0.1699, 0.6727], ["O", 0.5333, 0.2922, 0.6674], ["Ta", 0.7597, 0.366, 0.7947], ["Ta", 0.5932, 0.5774, 0.7661], ["O", 0.0018, 0.5891, 0.5683], ["O", 0.2513, 0.7103, 0.7919], ["O", 0.6056, 0.7851, 0.653], ["O", 0.9597, 0.0227, 0.5108], ["Ta", 0.3862, 0.8564, 0.3776], ["O", 0.4112, 0.3162, 0.4467], ["O", 0.8751, 0.2953, 0.8273], ["O", 0.3813, 0.5131, 0.4197], ["O", 0.7294, 0.516, 0.601], ["Ta", 0.7238, 0.9073, 0.7065], ["O", 0.6209, 0.4601, 0.5152], ["O", 0.8029, 0.3467, 0.5219], ["O", 0.485, 0.6338, 0.2341], ["O", 0.6513, 0.4202, 0.3436], ["O", 0.5559, 0.6992, 0.5046], ["Ta", 0.5546, 0.7564, 0.5836], ["Ta", 0.2624, 0.0044, 0.7155], ["H", 0.6482, 0.3071, 0.2528], ["H", 0.5888, 0.6827, 0.232], ["H", 0.6676, 0.489, 0.2065], ["H", 0.2852, 0.8227, 0.1976], ["H", 0.3964, 0.2559, 0.8974], ["H", 0.1635, 0.8083, 0.8539], ["H", 0.1633, 0.923, 0.8887], ["H", 0.8696, 0.0143, 0.898]]}, "definitions": "The barrier for holes is the channel's valence edge less the insulator's, and that for electrons is the insulator's conduction edge less the channel's. By our own rule, the glass's valence edge passes over one filled level for every 20 anions, which in oxides usually puts it 0.2 to 0.7 eV under the highest, and with nitrogen can put it further. Its conduction edge passes over up to as many empty levels that are spread over fewer than ten atoms.", "run_times": ["r²SCAN and HSE06 on the channel in our DFT code, 2 runs (3 to 12 atoms): 22 to 28 s each on 16 vCPUs (AMD EPYC, Intel Xeon).", "melt, quench and vibrations of the glass with PET-MAD, 6 runs (102 atoms): 1,667 to 2,326 s each on 4 vCPUs (AMD EPYC).", "r²SCAN relaxation of the glass in our DFT code, 6 runs (102 atoms): 134 to 610 s each on 16 vCPUs (AMD EPYC, Intel Xeon).", "levels of the glass in our DFT code, once with HSE06 and twice with dielectric-dependent PBE0, 6 runs (102 atoms): 219 to 523 s each on 16 vCPUs (AMD EPYC, Intel Xeon).", "melt and quench of the film with PET-MAD, 16 runs (121 atoms): 1,872 to 2,459 s each on 4 vCPUs (AMD EPYC).", "relaxation of the sheet on the film with PET-MAD and D3, 16 runs (157 atoms): 323 to 616 s each on 4 vCPUs (AMD EPYC).", "r²SCAN+rVV10 relaxation of the stack in our DFT code, 16 runs (157 atoms): 62 to 310 s each on 16 vCPUs (AMD EPYC, Intel Xeon)."]}